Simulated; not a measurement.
{"formula": "Ca3Au7Si2", "space_group": "P2/m", "property": "Bader charges", "method": {"name": "r²SCAN, with Bader's analysis of the density", "program": "our DFT code", "known_error": "In our tests on over 100 crystals, our DFT code's and VASP's mean charges of an element differed by 0.01 e in the median, and by about 0.3 e at most, in perchlorates, where our DFT code's match a calculation with all the electrons."}, "notes": ["Sites are numbered by element in the order of the structure's list, and are given only where an element's atoms differ by 0.05 e or more.", "A Bader charge is not an oxidation state: in a salt it's usually smaller, and in an alloy it also counts how the atoms share the space.", "Our own script averages the atoms' charges, and gives any maximum of the density on a bond between two like atoms of a non-metal or metalloid to those atoms.", "Electrons between the atoms, as in an electride, count as an atom's unless the density has a maximum there.", "The values leave out spin–orbit coupling."], "structure": {"cell": {"a": 4.706, "b": 4.365, "c": 12.446, "beta": 96.54}, "sites": [["Ca", "1a", 0, 0, 0], ["Ca", "2n", 0.294, 0.5, 0.6377], ["Au", "1e", 0.5, 0.5, 0], ["Au", "2m", 0.2407, 0, 0.4397], ["Au", "2m", 0.4282, 0, 0.8281], ["Au", "2n", 0.1909, 0.5, 0.1848], ["Si", "2m", 0.066, 0, 0.25]], "relaxed_in": "r²SCAN", "starting_structure": "a calculated one from the Alexandria database"}, "values": {"mean_charges_e": {"Ca": 1.48, "Au": -0.87, "Si": 0.82}, "charges_of_unlike_sites_e": {"Au1": -0.52, "Au2": -1.07, "Au3": -0.77, "Au4": -0.94}, "mean_basin_volumes_Å3": {"Ca": 13.8, "Au": 26.6, "Si": 13.1}}, "ground_state": {"method": "r²SCAN", "program": "our DFT code", "energy_above_hull_meV_per_atom": 34, "magnetic_order": "none"}, "run_times": {"this_property": ["Our DFT code, r²SCAN single point with Bader charges (12 atoms, 336 k-points): 18 s on 16 vCPUs (AMD EPYC)."]}}